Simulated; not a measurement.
{"formula": "Zr5TiRu4", "space_group": "P4/mmm", "property": "orbital make-up of the electronic states", "method": {"name": "r²SCAN, with Löwdin's projections of the states", "program": "our DFT code", "known_error": "In our tests on 61 crystals, our DFT code and VASP agreed within 0.05 eV on a centre and 1 point on a share nine times in ten, but another choice of orbitals often changes a share by 10 to 60% of itself, and typically moves a centre by 0.1 eV, or by 0.3 for an early metal's d and 0.7 for a metal's p."}, "notes": ["Our DFT code projects the states on free atoms' orbitals, made orthogonal by Löwdin's method, and our own script averages over energy, so counts and shares are approximate.", "A shell's centre is the mean energy of the middle 80% of its filled states, over all its element's atoms, and its marks are the means around their 10% and 90% points. Its count includes its share of the bonds, so a formally empty shell has one too.", "Energies are from the Fermi level, and states are counted down to −12 eV, or −17 for Zr 4d and Ti 3d. A shell may have gaps between its marks, so its centre is a mean and needn't be a level. Weight in a distant band can pull a mark far out, and the centre too.", "Densities of states are of both spins, and are converged to about 5%, except beside narrow peaks and in dips. Those at the Fermi level are averaged over about 0.1 eV, so beside a steep edge they take in its tail.", "The rest of the states lies in shells that aren't named, such as most elements' outer s, or in no orbital, as between the atoms. Most metals' empty p shells aren't projected on, so their neighbours' counts and shares take in part of that weight.", "The remaining notes are on the crystal's structure and ground state.", "r²SCAN can give a metal moments that are too large, or that the real one lacks, and can choose the wrong order."], "values": {"filled_shells": {"Zr 4d": {"electrons_per_atom": 2.9, "centre_eV": -2.48, "lower_mark_eV": -4.2, "upper_mark_eV": -0.6}, "Ti 3d": {"electrons_per_atom": 2.9, "centre_eV": -0.99, "lower_mark_eV": -2.5, "upper_mark_eV": -0.3}, "Ru 4d": {"electrons_per_atom": 7.4, "centre_eV": -2.67, "lower_mark_eV": -4.0, "upper_mark_eV": -1.4}}, "states_at_the_fermi_level_per_eV_per_atom": 0.43, "mean_states_per_eV_per_atom_in_ranges_from_the_fermi_level": {"−1.5 to 0 eV": 0.76, "−0.3 to 0 eV": 0.49, "0 to 0.3 eV": 0.42, "0 to 1.5 eV": 0.89}, "shares_at_the_fermi_level_percent": {"Zr 4d": 43, "Ru 4d": 20, "Ti 3d": 17, "the rest": 19}, "states_at_the_fermi_level_per_eV_per_atom_of_its_element": {"Zr 4d": 0.37, "Ti 3d": 0.75, "Ru 4d": 0.22}}, "structure": {"cell": {"a": 3.272, "c": 16.732}, "sites": [["Zr", "1a", 0, 0, 0], ["Zr", "2g", 0, 0, 0.195], ["Zr", "2g", 0, 0, 0.3892], ["Ti", "1d", 0.5, 0.5, 0.5], ["Ru", "2h", 0.5, 0.5, 0.0973], ["Ru", "2h", 0.5, 0.5, 0.2914]], "relaxed_in": "r²SCAN", "starting_structure": "a calculated one from the Alexandria database"}, "ground_state": {"method": "r²SCAN", "program": "our DFT code", "energy_above_hull_meV_per_atom": 35, "magnetic_order": "antiferromagnetic"}, "notes_on_the_results": {"notes": ["Within 1.5 eV of the Fermi level the density of states, per eV and atom and averaged over about 0.1 eV, is highest (1.40) at +1.20 eV. Within 1.5 eV of the Fermi level it is lowest (0.37) at +0.10 eV."]}, "run_times": {"this_property": ["Our DFT code, r²SCAN single point with density of states (20 atoms, 8×8×8 k-mesh, 14×14×14 k-mesh for the density of states, spin-polarised): 3.4 min on 16 vCPUs (AMD EPYC)."]}}